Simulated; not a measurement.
{"material": "amorphous SiO₂/largely crystalline HfO₂ with an oxide layer of 75% Nd and 25% Sm", "family": "dipole layers between amorphous silica and largely crystalline hafnia", "design": {"dopant": "Sm", "codopant": "Nd", "share": 75}, "added_cations_1e14_per_cm2": {"Nd": 5.44, "Sm": 1.81}, "method": "Learned potentials made this structure. NEP89 quenched the two films, and PET-MAD relaxed them, and then, with every mass set to 25 u, melted the middle of the stack at 5000 K, held it at 3200 K for 4.5 ps, cooled it to 1400 K in 9 ps and then to 100 K, and relaxed it. r²SCAN in our DFT code at 500 eV (PAW, Γ point, dipole correction) then relaxed it for up to 12 steps, towards 0.12 eV/Å. Atoms tagged 0 stayed where the potentials put them, and those tagged 2 moved as one body. The undoped stacks' and crystalline oxides' values were calculated beforehand in our DFT code, with the same PAW files. A threshold shift is the vacuum step of a blank, which is the same stack with a layer of HfO₂, less this stack's. The learned potential is poor for open 4f shells, so it melted La in place of Nd, and only the DFT relaxation tells the two apart. There Nd is trivalent, with its 4f electrons held in the core, so their levels are left out of the gap. The learned potential is poor for open 4f shells, so it melted Y in place of Sm, and only the DFT relaxation tells the two apart. There Sm is trivalent, with its 4f electrons held in the core, so their levels are left out of the gap.", "check_against_measurements": "This method missed its check: for six elements, differences between mean shifts were 0.32 V off, where 0.25 was allowed and predicting no change gives 0.44. That supports a large change's direction, and not its size. The other quantities are unchecked. No measured shift was compared for Nd. No measured shift was compared for Sm.", "limits": "There is no silicon channel, gate metal or fixed charge, and the layer was put at the interface by hand. The potentials have no explicit long-range electrostatics. PET-MAD's energies favour large dipoles more than r²SCAN's do, so it probably exaggerates differences between layers. The slab's free faces can set its gap. The melt's height is fixed by an assumed volume for each oxide, which the added thickness mostly repeats.", "note": "This is one small glass. Its step scatters from glass to glass by 0.6 to 1.2 V, depending on the layer, so only the mean of many is a prediction. A state's shares are as our DFT code divides it among the atoms, and another division would give other shares.", "caution": "Some of these results are doubtful; see the notes after them.", "zero_of_the_shifts": "The blank only adds HfO₂ to HfO₂, which should shift nothing, yet its vacuum step lies 0.26 ± 0.05 V from that of the stack with no layer, for an unknown cause. So the zero of these shifts is unsure by about that much, and those from the blank were mostly more negative than the measured ones.", "threshold_shift_of_all_cells_V": {"mean": -0.48, "standard_error": 0.07, "cells": 128, "mean_from_the_stack_with_no_layer": -0.215}, "r2SCAN": {"vacuum_step_hafnia_less_silica_eV": -1.091, "slab_gap_eV": 4.074, "highest_filled_state_shares": {"O": 0.95, "Si": 0.03, "Hf": 0.0, "Nd": 0.0, "Sm": 0.02}, "lowest_empty_state_shares": {"O": 0.5, "Si": 0.03, "Hf": 0.41, "Nd": 0.06, "Sm": 0.01}, "threshold_shift_V": -0.734, "largest_force_left_eV_per_angstrom": 0.094, "dopants": {"Nd": {"effective_coordination_number": 5.68, "oxygen_bond_angstrom": 2.386, "share_of_its_oxygens_on_Si": 0.5, "share_of_its_oxygens_on_Hf": 0.67}, "Sm": {"effective_coordination_number": 4.01, "oxygen_bond_angstrom": 2.233, "share_of_its_oxygens_on_Si": 0.62, "share_of_its_oxygens_on_Hf": 0.25}}, "Si_O_Si_bridges": 39, "oxygens_on_one_Si": 17, "O_O_bonds": 0}, "structure_from_the_learned_potentials": {"cell_angstrom": [10.5, 10.5, 30.0], "elements": "O Si O O O O O O Si Si O O O Si O O O Si O O Si O O O Si Si O Si Si Si Si O O O O O O Si Si O Si O Si O O O O O Si Si O O O Si O O O Si O O Si O Si O O Si Si O O O O O Hf O O O Hf O O O O O O O O O Hf O Hf O O O O O O O Hf O O O O O Hf O Hf O O O Hf O Hf Hf Hf O O O Hf O Hf Hf O O O Hf Hf O Hf O Hf O O Hf O O O Hf O Hf Hf Hf O Hf O O O O O Nd O O O Nd O Nd O Sm O O O Nd Nd Sm O Nd", "tags": "11000011000111110101000110110001100010001001010111000100100101010110100021211122221122221212212211122111121222221212111121122122212211111212211111111111111111111111", "positions_angstrom": [[8.408, 2.236, 11.664], [0.702, 1.219, 9.471], [7.84, 9.416, 5.947], [8.157, 5.403, 7.736], [1.144, 0.239, 6.194], [3.814, 4.537, 5.934], [4.401, 0.086, 9.927], [6.779, 0.94, 10.089], [5.002, 1.686, 6.469], [2.759, 5.348, 6.897], [5.724, 2.92, 5.723], [4.637, 3.567, 13.649], [1.216, 7.121, 15.159], [5.451, 9.228, 14.886], [6.522, 7.775, 11.059], [8.761, 8.306, 12.726], [7.448, 3.324, 9.244], [10.407, 5.069, 11.367], [1.737, 1.59, 8.316], [1.936, 4.268, 14.497], [8.158, 5.497, 6.108], [0.932, 2.723, 5.996], [3.029, 6.828, 6.315], [9.4, 4.936, 10.069], [10.192, 8.162, 11.956], [9.995, 9.21, 8.999], [9.839, 8.71, 10.472], [8.784, 3.056, 13.04], [6.322, 9.556, 6.513], [4.019, 7.942, 6.931], [8.679, 4.283, 8.786], [5.115, 5.618, 10.32], [0.06, 6.608, 11.779], [1.177, 5.092, 6.796], [6.14, 9.698, 8.131], [0.122, 8.522, 5.951], [10.059, 8.532, 17.796], [4.744, 5.787, 8.793], [5.435, 4.437, 6.178], [9.903, 0.354, 9.049], [5.467, 6.669, 11.551], [5.652, 0.36, 5.852], [0.051, 3.935, 6.573], [6.048, 5.587, 12.647], [9.838, 3.474, 7.968], [5.971, 3.11, 11.453], [8.956, 8.503, 7.987], [1.067, 1.556, 10.915], [8.192, 7.929, 14.164], [7.182, 2.432, 10.592], [4.578, 7.365, 8.367], [5.369, 8.294, 6.099], [9.338, 4.465, 5.62], [1.588, 5.521, 15.483], [8.583, 6.984, 5.708], [2.973, 9.179, 6.84], [1.329, 4.38, 11.22], [1.333, 9.26, 6.797], [5.412, 1.902, 8.014], [2.079, 1.276, 13.856], [9.041, 8.372, 6.365], [4.762, 10.02, 13.646], [1.845, 1.586, 6.696], [0.159, 5.175, 16.233], [5.596, 4.886, 7.74], [5.951, 3.993, 12.849], [5.6, 0.537, 8.984], [3.397, 1.702, 6.286], [0.849, 8.976, 12.668], [3.217, 5.222, 8.479], [0.969, 8.95, 8.354], [6.674, 5.241, 5.479], [6.444, 7.742, 24.095], [4.302, 8.384, 15.67], [10.4, 6.004, 24.468], [0.543, 6.418, 19.438], [6.72, 6.171, 18.134], [1.724, 4.058, 19.779], [2.342, 9.5, 24.515], [5.147, 9.491, 24.464], [2.66, 4.245, 22.691], [10.441, 4.256, 22.505], [7.582, 2.381, 17.16], [5.883, 9.749, 19.114], [2.343, 5.994, 24.509], [7.916, 0.746, 22.704], [6.442, 0.743, 24.091], [7.588, 9.496, 24.521], [10.358, 4.568, 20.231], [10.447, 0.747, 22.508], [6.243, 5.083, 16.528], [10.392, 2.507, 24.459], [2.666, 0.745, 22.7], [2.689, 8.543, 18.324], [5.197, 7.737, 22.506], [7.919, 7.75, 22.71], [1.168, 9.921, 17.956], [9.434, 3.99, 18.573], [6.623, 8.309, 14.228], [5.19, 4.242, 22.498], [2.336, 2.499, 24.51], [7.319, 3.557, 13.673], [5.06, 0.676, 20.293], [3.94, 0.845, 18.628], [2.671, 2.519, 18.898], [10.449, 7.761, 22.515], [9.606, 4.36, 12.611], [7.913, 4.251, 22.698], [3.781, 5.994, 22.982], [7.584, 2.496, 24.51], [9.031, 6.0, 22.994], [1.193, 4.248, 24.088], [9.908, 7.216, 16.237], [5.196, 0.738, 22.503], [0.607, 9.344, 19.905], [5.146, 5.987, 24.46], [5.553, 7.988, 20.33], [8.908, 9.497, 20.951], [9.604, 7.807, 19.949], [4.278, 9.46, 17.51], [5.141, 2.495, 24.457], [2.458, 2.751, 16.958], [7.405, 7.532, 19.677], [1.198, 7.75, 24.098], [1.193, 0.749, 24.093], [4.481, 6.055, 20.676], [3.782, 9.495, 22.987], [7.588, 5.993, 24.519], [9.026, 2.5, 22.985], [6.378, 2.259, 20.247], [10.398, 9.508, 24.479], [3.777, 2.496, 22.98], [3.867, 2.446, 20.794], [9.379, 2.587, 20.814], [4.182, 9.431, 20.928], [8.02, 2.693, 19.095], [0.023, 0.48, 16.586], [6.438, 4.244, 24.086], [10.137, 0.555, 20.435], [9.035, 9.5, 22.999], [2.667, 7.748, 22.703], [5.205, 4.061, 20.367], [8.504, 6.378, 17.398], [9.133, 6.027, 20.937], [1.143, 1.178, 19.132], [6.86, 4.617, 19.368], [4.202, 4.033, 18.634], [2.388, 9.353, 14.225], [2.849, 5.615, 16.521], [5.952, 10.151, 16.144], [8.972, 8.823, 15.309], [2.743, 6.226, 18.814], [5.058, 7.384, 18.396], [8.412, 4.249, 15.977], [4.229, 7.579, 12.078], [1.004, 2.071, 15.454], [8.623, 6.464, 14.709], [8.764, 0.802, 18.987], [2.626, 10.283, 16.515], [2.556, 2.914, 12.337], [8.251, 0.076, 16.862], [5.291, 9.412, 11.565], [9.485, 2.434, 14.349], [4.293, 3.881, 16.025]]}, "structure_after_r2SCAN": {"cell_angstrom": [10.5, 10.5, 30.0], "elements": "O Si O O O O O O Si Si O O O Si O O O Si O O Si O O O Si Si O Si Si Si Si O O O O O O Si Si O Si O Si O O O O O Si Si O O O Si O O O Si O O Si O Si O O Si Si O O O O O Hf O O O Hf O O O O O O O O O Hf O Hf O O O O O O O Hf O O O O O Hf O Hf O O O Hf O Hf Hf Hf O O O Hf O Hf Hf O O O Hf Hf O Hf O Hf O O Hf O O O Hf O Hf Hf Hf O Hf O O O O O Nd O O O Nd O Nd O Sm O O O Nd Nd Sm O Nd", "tags": "11000011000111110101000110110001100010001001010111000100100101010110100021211122221122221212212211122111121222221212111121122122212211111212211111111111111111111111", "positions_angstrom": [[8.37, 2.234, 11.644], [0.722, 1.191, 9.48], [7.84, 9.416, 5.947], [8.157, 5.403, 7.736], [1.144, 0.239, 6.194], [3.814, 4.537, 5.934], [4.385, 0.071, 9.893], [6.784, 0.926, 10.056], [5.002, 1.686, 6.469], [2.759, 5.348, 6.897], [5.724, 2.92, 5.723], [4.511, 3.343, 13.622], [0.997, 7.094, 15.149], [5.26, 9.095, 14.825], [6.5, 7.6, 11.11], [8.667, 8.273, 12.708], [7.448, 3.324, 9.244], [10.329, 5.071, 11.383], [1.737, 1.59, 8.316], [1.909, 4.318, 14.418], [8.158, 5.497, 6.108], [0.932, 2.723, 5.996], [3.029, 6.828, 6.315], [9.368, 4.967, 10.056], [10.111, 8.15, 11.956], [9.995, 9.21, 8.999], [9.801, 8.697, 10.461], [8.675, 3.081, 13.011], [6.322, 9.556, 6.513], [4.019, 7.942, 6.931], [8.679, 4.283, 8.786], [5.074, 5.545, 10.312], [0.017, 6.606, 11.785], [1.177, 5.092, 6.796], [6.14, 9.698, 8.131], [0.122, 8.522, 5.951], [9.775, 8.342, 17.782], [4.744, 5.787, 8.793], [5.435, 4.437, 6.178], [9.903, 0.354, 9.049], [5.36, 6.573, 11.565], [5.652, 0.36, 5.852], [0.051, 3.935, 6.573], [5.784, 5.472, 12.71], [9.838, 3.474, 7.968], [5.911, 3.058, 11.414], [8.956, 8.503, 7.987], [1.135, 1.491, 10.92], [7.977, 7.829, 14.074], [7.15, 2.419, 10.568], [4.578, 7.365, 8.367], [5.369, 8.294, 6.099], [9.338, 4.465, 5.62], [1.383, 5.494, 15.423], [8.583, 6.984, 5.708], [2.973, 9.179, 6.84], [1.208, 4.311, 11.256], [1.333, 9.26, 6.797], [5.412, 1.902, 8.014], [1.909, 1.181, 13.882], [9.041, 8.372, 6.365], [4.544, 9.975, 13.665], [1.845, 1.586, 6.696], [-0.068, 5.046, 16.052], [5.596, 4.886, 7.74], [5.802, 3.871, 12.838], [5.588, 0.534, 8.973], [3.397, 1.702, 6.286], [0.73, 8.981, 12.686], [3.217, 5.222, 8.479], [0.969, 8.95, 8.354], [6.674, 5.241, 5.479], [6.268, 7.592, 23.992], [4.105, 8.234, 15.576], [10.224, 5.853, 24.366], [0.39, 6.263, 19.364], [6.516, 5.998, 18.04], [1.557, 3.896, 19.685], [2.166, 9.349, 24.413], [4.971, 9.34, 24.362], [2.484, 4.094, 22.589], [10.265, 4.105, 22.402], [7.487, 2.18, 17.046], [5.736, 9.582, 19.025], [2.166, 5.843, 24.407], [7.74, 0.595, 22.602], [6.266, 0.592, 23.989], [7.412, 9.345, 24.419], [10.192, 4.42, 20.116], [10.271, 0.596, 22.406], [6.043, 4.893, 16.445], [10.216, 2.356, 24.356], [2.49, 0.594, 22.598], [2.483, 8.332, 18.225], [5.021, 7.586, 22.404], [7.743, 7.599, 22.608], [0.956, 9.702, 17.895], [9.283, 3.825, 18.447], [6.407, 8.258, 14.015], [5.014, 4.091, 22.396], [2.16, 2.348, 24.408], [7.188, 3.499, 13.654], [4.906, 0.513, 20.193], [3.761, 0.657, 18.557], [2.523, 2.36, 18.819], [10.273, 7.61, 22.413], [9.443, 4.415, 12.598], [7.737, 4.1, 22.596], [3.604, 5.843, 22.879], [7.407, 2.345, 24.408], [8.855, 5.849, 22.892], [1.016, 4.097, 23.986], [9.646, 7.085, 16.157], [5.02, 0.588, 22.401], [0.449, 9.193, 19.838], [4.969, 5.836, 24.358], [5.384, 7.826, 20.245], [8.743, 9.352, 20.856], [9.437, 7.648, 19.881], [4.073, 9.274, 17.452], [4.965, 2.344, 24.355], [2.376, 2.639, 16.892], [7.222, 7.356, 19.574], [1.022, 7.599, 23.996], [1.017, 0.598, 23.99], [4.283, 5.895, 20.596], [3.606, 9.344, 22.884], [7.412, 5.842, 24.417], [8.85, 2.349, 22.882], [6.201, 2.102, 20.116], [10.222, 9.357, 24.377], [3.601, 2.345, 22.878], [3.7, 2.289, 20.69], [9.203, 2.449, 20.712], [4.012, 9.273, 20.825], [7.862, 2.54, 18.983], [-0.221, 0.19, 16.516], [6.262, 4.093, 23.984], [9.972, 0.418, 20.341], [8.859, 9.349, 22.896], [2.491, 7.597, 22.601], [5.045, 3.897, 20.266], [8.298, 6.153, 17.3], [8.949, 5.862, 20.833], [0.97, 1.024, 19.003], [6.701, 4.454, 19.271], [4.035, 3.927, 18.548], [2.268, 9.336, 14.213], [2.576, 5.559, 16.545], [5.816, 9.923, 16.113], [8.639, 8.689, 15.314], [2.592, 6.043, 18.804], [4.853, 7.218, 18.322], [8.21, 4.116, 15.917], [4.129, 7.527, 12.01], [0.771, 1.901, 15.531], [8.362, 6.355, 14.617], [8.575, 0.64, 18.943], [2.424, 10.144, 16.476], [2.395, 2.881, 12.455], [8.023, -0.132, 16.901], [5.322, 9.37, 11.575], [9.36, 2.471, 14.324], [4.02, 3.908, 15.92]]}, "notes_on_the_results": {"known_limit": "Where our DFT code holds a lanthanide's 4f shell in the core, it uses pslibrary's PAW files with an added f projector. That projector was set by agreement with VASP, so a repeat in VASP isn't wholly independent. "}, "run_times": ["melt and quench of 2 cells with the learned potential PET-MAD, 64 runs (164 atoms): 2,916 to 4,838 s each on 4 vCPUs (AMD EPYC, Intel Xeon).", "r²SCAN relaxation in our DFT code, 128 runs (164 atoms): 154 to 1,115 s each on 16 vCPUs (AMD EPYC, Intel Xeon).", "HSE06 single point in our DFT code, 4 runs (164 atoms): 474 to 1,267 s each on 16 vCPUs (AMD EPYC, Intel Xeon)."]}